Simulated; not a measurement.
{"formula": "AuS", "space_group": "C2/m", "property": "phonon spectrum", "method": {"name": "harmonic phonons by finite displacements in r²SCAN+rVV10", "program": "The DFT code for the forces and phonopy 4.13 for the interpolation, with our own scripts for the force constants and sums", "known_error": "In our tests of r²SCAN on insulators without moments, the highest optical frequency at Γ, without any longitudinal shift, was typically 1.3% from the measured one (91 crystals) and the entropy at 298 K 1.2% (62), with nine in ten within about 6 and 4%, but one soft polar mode was 30% too low."}, "notes": ["The force constants are from frozen waves at 6 distinct wavevectors, on a superlattice that is at least 7 Å across.", "The LO–TO splitting is from Born charges and ε∞ found by perturbation theory with r²SCAN.", "The sums over the modes are given whether or not the crystal survives to each temperature, and leave out anharmonicity and thermal expansion.", "An instability between the calculated wavevectors could be missed, as could a weak one to a uniform strain.", "The Debye temperature is that of a Debye spectrum with the same mean frequency, and can lie far from the usual one, which rests on the sound waves.", "The dispersion's lines are in the reciprocal axes of the conventional cell, and run from Γ up to the wave that doubles the primitive cell. A point with * is interpolated, which is least sure for the lowest branches, and can make a real mode imaginary. At ζ = 0 the longitudinal modes have their shift for that direction. On a superlattice under 10 Å across, a low mode with * can be off by half or more, as one was in our test of HfVGe.", "Wavevectors q are in the reciprocal axes of the conventional cell.", "The values leave out spin–orbit coupling."], "caution": "Some of these results are doubtful; see the notes after them.", "values": {"has_imaginary_modes": false, "highest_frequency_cm-1": 362, "optical_frequencies_at_gamma_cm-1": [62, 79, 125, 278, 285, 316, 326, 344, 355], "frequencies_at_zone_boundary_cm-1": {"q = (1, 0, 0)": [22, 33, 50, 66, 80, 120, 281, 288, 325, 336, 338, 357], "q = (1, 0, 1/2)": [26, 35, 37, 58, 65, 85, 300, 302, 314, 321, 345, 361], "q = (0, 0, 1/2)": [33, 34, 34, 60, 72, 88, 296, 298, 305, 324, 342, 362], "q = (1/2, 1/2, 1/2)": [36, 49, 81, 87, 114, 157, 252, 313, 318, 332, 339, 350], "q = (1/2, 1/2, 0)": [38, 50, 68, 82, 104, 150, 271, 301, 322, 331, 339, 358]}, "dispersion_cm-1": {"(ζ, 0, 0)": {"ζ = 0": [0, 0, 0, 62, 79, 125, 278, 285, 317, 326, 344, 355], "ζ = 1/4*": [9, 13, 20, 62, 79, 124, 279, 284, 318, 328, 343, 355], "ζ = 1/2*": [16, 23, 36, 63, 80, 122, 283, 283, 321, 331, 341, 356], "ζ = 3/4*": [21, 30, 46, 65, 80, 121, 282, 286, 324, 335, 339, 357], "ζ = 1": [22, 33, 50, 66, 80, 120, 281, 288, 325, 336, 338, 357]}, "(0, ζ, 0)": {"ζ = 0": [0, 0, 0, 62, 79, 125, 278, 285, 316, 344, 344, 355], "ζ = 1/4*": [17, 45, 52, 72, 115, 118, 284, 286, 316, 335, 339, 360], "ζ = 1/2*": [38, 50, 68, 83, 104, 150, 271, 301, 321, 332, 338, 358], "ζ = 3/4*": [47, 50, 53, 71, 110, 117, 294, 295, 316, 338, 342, 348], "ζ = 1": [22, 33, 50, 66, 80, 120, 281, 288, 325, 336, 338, 357]}, "(0, 0, ζ)": {"ζ = 0": [0, 0, 0, 62, 79, 125, 278, 285, 317, 326, 346, 355], "ζ = 1/8*": [9, 11, 17, 60, 77, 121, 280, 286, 316, 326, 345, 356], "ζ = 1/4*": [18, 21, 32, 58, 71, 112, 286, 290, 313, 325, 343, 359], "ζ = 3/8*": [27, 30, 38, 63, 63, 99, 293, 295, 309, 325, 342, 361], "ζ = 1/2": [33, 34, 34, 60, 72, 88, 296, 298, 305, 324, 342, 362]}}, "density_of_states": {"bin_width_cm-1": 20, "percent_of_modes": [1, 7, 14, 11, 6, 8, 2, 3, 0, 0, 0, 0, 1, 3, 8, 9, 15, 13, 0]}, "mean_frequency_cm-1": 196, "mean_frequency_by_element_cm-1": {"Au": 96, "S": 297}, "debye_temperature_of_the_mean_frequency_K": 376, "widest_gap_cm-1": 95, "branch_groups": [{"branches": 6, "range_cm-1": [0, 157], "kinetic_energy_percent": {"Au": 91}}, {"branches": 6, "range_cm-1": [252, 362], "kinetic_energy_percent": {"S": 91}}], "zero_point_energy_meV_per_atom": 36.5, "vibrational_free_energy_meV_per_atom": {"50 K": 35, "100 K": 29, "200 K": 7, "298 K": -25, "600 K": -164, "1000 K": -408}, "vibrational_entropy_J_per_K_mol_atoms": {"50 K": 7.1, "100 K": 14.9, "200 K": 26.9, "298 K": 35.5, "600 K": 52.0, "1000 K": 64.5}, "isochoric_heat_capacity_J_per_K_mol_atoms": {"50 K": 8.9, "100 K": 14.0, "200 K": 20.3, "298 K": 22.6, "600 K": 24.3, "1000 K": 24.7}, "isochoric_specific_heat_at_298_K_J_per_g_K": 0.197, "mean_on_site_force_constant_N_per_m": {"Au": 182, "S": 177}, "rms_displacement_along_one_axis_at_298_K_Å": {"Au": 0.119, "S": 0.116}, "rms_displacement_along_one_axis_at_0_K_Å": {"Au": 0.037, "S": 0.049}, "rms_displacement_by_axis_at_298_K_Å": {"Au": {"a": 0.137, "b": 0.114, "c": 0.104}, "S": {"a": 0.133, "b": 0.102, "c": 0.115}}}, "structure": {"cell": {"a": 8.185, "b": 3.503, "c": 6.198, "beta": 103.95}, "sites": [["Au", "2a", 0, 0, 0], ["Au", "2d", 0, 0.5, 0.5], ["S", "4i", 0.1454, 0, 0.7252]], "relaxed_in": "r²SCAN+rVV10", "starting_structure": "a calculated one from the Open Quantum Materials Database"}, "ground_state": {"method": "r²SCAN+rVV10", "program": "dft", "energy_above_hull_meV_per_atom": 0, "magnetic_order": "none"}, "notes_on_the_results": {"notes": ["The optical frequencies at Γ are without the shift of the longitudinal modes, which takes none above the highest.", "The zone's boundary is listed only where a wave doubles the cell. The softest mode there has 87% of its kinetic energy on Au and 13% on S, and moves the atoms mostly along b.", "The displacements are rough, since they rest on long waves that slide layers, chains or molecules past one another.", "The remaining notes are on the crystal's structure and ground state.", "At its size, the gap in r²SCAN+rVV10 is typically 20 to 40% too narrow, by our tests, and can be under half the real one."]}, "run_times": {"this_property": ["r²SCAN+rVV10 single point, 42 runs: from 7 s (4 atoms, 720 k-points) to 17 s (8 atoms, 360 k-points) on 16 vCPUs, summing to 8.9 min.", "r²SCAN DFPT permittivity and Born charges with their ground state (4 atoms, 240 k-points, further k-points of its own for the field's response): 23 s on 16 vCPUs (AMD EPYC).", "phonopy, phonon spectrum and thermal properties from given force constants (4 atoms): 3 s on 4 vCPUs (Intel Xeon).", "phonopy, phonon density of states from given force constants (4 atoms): 2 s on 4 vCPUs (Intel Xeon).", "phonopy, phonon dispersion from given force constants (4 atoms): 1 s on 4 vCPUs (Intel Xeon).", "Together these used 2.5 vCPU-hours."]}}